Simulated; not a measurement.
{"formula": "C15H14N2O4", "space_group": "C2/c", "property": "relaxed structure and formation energy", "method": {"name": "r²SCAN+rVV10", "program": "dft", "known_error": "On molecular and organic crystals with hydrogen in our tests, none with a Hubbard U, it put 14 formation energies 0.1 eV per atom below their measured enthalpies, and made volumes 5% too small, on average. Its competing phases and elements may have used any of our builds. Put on one zero, their energies agreed within 0.13 meV per atom in nine of ten, but about one magnetic run in fifty ended in another state."}, "notes": ["The hull is built from a list of measured and predicted phases of these elements, in the same method. Most of those were relaxed by a learned potential and then loosely by DFT, which in a few left the potential's cell as it was.", "The formation energy leaves out zero-point energy, which matters with so much hydrogen.", "The cohesive energy is relative to free atoms, and not to free molecules.", "An organic compound can lie far above the hull and still keep, since its bonds change only over high barriers.", "The groups are judged by their atoms' distances, and leave out bonds to metals.", "A label such as C1 counts that element's sites, in the structure's order.", "The formation energy is relative to graphite, H₂ molecules, O₂ molecules and N₂ molecules.", "Our list of phases has no other structure of this formula, so none was compared.", "In a crystal of molecules, the gap in r²SCAN+rVV10 was typically 35 to 45% narrower than by G₀W₀ in our tests."], "structure": {"cell": {"a": 23.613, "b": 4.776, "c": 11.444, "beta": 99.91}, "sites": [["C", "4e", 0, 0.086, 0.25], ["C", "8f", 0.0161, 0.0833, 0.8617], ["C", "8f", 0.0846, 0.4158, 0.9456], ["C", "8f", 0.129, 0.381, 0.4241], ["C", "8f", 0.1469, 0.3503, 0.3148], ["C", "8f", 0.1528, 0.2047, 0.5168], ["C", "8f", 0.1881, 0.1502, 0.3039], ["C", "8f", 0.2098, 0.0124, 0.9023], ["H", "8f", 0.0194, 0.2144, 0.6205], ["H", "8f", 0.0295, 0.0524, 0.4378], ["H", "8f", 0.0355, 0.222, 0.2363], ["H", "8f", 0.1278, 0.4764, 0.2396], ["H", "8f", 0.1383, 0.2193, 0.6016], ["H", "8f", 0.2028, 0.1181, 0.2201], ["H", "8f", 0.2423, 0.1711, 0.8979], ["O", "8f", 0.0635, 0.2676, 0.8488], ["O", "8f", 0.0684, 0.3891, 0.0403], ["N", "8f", 0.1923, 0.0116, 0.5072]], "relaxed_in": "r²SCAN+rVV10", "before_relaxation": {"source": "a measured one from the Crystallography Open Database", "space_group": "C2/c", "cell": {"a": 24.414, "b": 4.833, "c": 11.567, "beta": 100.67}, "sites": [["C", "4e", 0, 0.0583, 0.25], ["C", "8f", 0.0168, 0.1074, 0.8613], ["C", "8f", 0.0855, 0.429, 0.9444], ["C", "8f", 0.1293, 0.3744, 0.4229], ["C", "8f", 0.1463, 0.3481, 0.315], ["C", "8f", 0.1535, 0.2013, 0.5143], ["C", "8f", 0.187, 0.1548, 0.3048], ["C", "8f", 0.2087, 0.0051, 0.9011], ["H", "8f", 0.0151, 0.2205, 0.6241], ["H", "8f", 0.028, 0.0184, 0.4291], ["H", "8f", 0.0321, 0.1804, 0.2401], ["H", "8f", 0.1303, 0.4601, 0.2499], ["H", "8f", 0.1415, 0.218, 0.5875], ["H", "8f", 0.1998, 0.1327, 0.2325], ["H", "8f", 0.2368, 0.136, 0.893], ["O", "8f", 0.0633, 0.2865, 0.8479], ["O", "8f", 0.0709, 0.4032, 0.0385], ["N", "8f", 0.1926, 0.013, 0.5056]]}}, "values": {"formation_energy_eV_per_atom": -0.229, "energy_above_hull_meV_per_atom": 224, "cohesive_energy_eV_per_atom": 5.07, "band_gap_eV": 3.47, "gap_is_direct": true, "least_direct_gap_eV": 3.47, "density_g_per_cm3": 1.5, "volume_Å3_per_atom": 9.08, "magnetic_order": "none", "covalent_groups_of_non_metals_per_formula_unit": {"C15H14N2O4": 1}, "dimensions_of_bonding": 0, "is_polar": false, "nearest_neighbours_Å": {"C–H": 1.08, "C–O": 1.22, "C–N": 1.33, "C–C": 1.39}, "neighbours": {"C1": "2 H at 1.09 Å (107° apart) and 2 C at 1.51 Å (C–C–C 115°)", "C2": "2 H at 1.09 Å (109° apart), 1 O at 1.45 Å and 1 C at 1.51 Å (O–C–C 109°)", "C3": "2 O at 1.22 and 1.34 Å (124° apart) and 1 C at 1.48 Å", "C4": "3 C (2 at 1.39 and 1 at 1.48 Å)", "C5 and C7": "1 H at 1.08 to 1.09 Å and 2 C at 1.39 Å (C–C–C 119°)", "C6 and C8": "1 H at 1.09 Å, 1 N at 1.33 to 1.34 Å and 1 C at 1.39 Å (N–C–C 123 to 124°)", "H1, H2, H3, H4, H5, H6 and H7": "1 C at 1.08 to 1.09 Å", "O1": "2 C at 1.34 and 1.45 Å (115° apart)", "O2": "1 C at 1.22 Å", "N": "2 C at 1.33 and 1.34 Å (117° apart)"}, "lowest_mixture_of_other_formulas": [{"formula": "C", "share_of_atoms": 0.429}, {"formula": "NH3·H2O", "space_group": "Pbca", "share_of_atoms": 0.4, "formation_energy_eV_per_atom": -0.675}, {"formula": "H2O", "space_group": "R-3", "share_of_atoms": 0.171, "formation_energy_eV_per_atom": -1.067, "structure_is_from": "the Materials Project"}], "energy_above_that_mixture_meV_per_atom": 224}, "measured": ["Measured at 173 K: a = 24.414 Å, b = 4.833 Å, c = 11.567 Å and β = 100.67° (Brito et al., Acta Crystallographica E, 2011; COD 2229175). The relaxed volume is 5.2% smaller. In the measured cell, the relaxed fractional coordinates put every atom but H within 0.14 Å of its measured place, and every H within 0.23 Å. A measured place of H is often rough, above all where it was found with X-rays, which hardly see H and put it too near the atom that it is bonded to."], "notes_on_the_results": {"notes": ["DFT reaches this structure both by itself and after a learned potential has taken the relaxation's first steps. No distortion of lower symmetry was looked for, except any that an order of spins or orbitals brings, so the crystal may be unstable against one.", "Its volume ends 5% smaller than in the measured structure from which it began. The calculation leaves out thermal and zero-point expansion.", "The strongest bonds, judged by their lengths, form separate C₁₅H₁₄O₄N₂ groups, and the shortest contact between those is H–H at 2.19 Å. Between atoms other than H it is C–N at 3.24 Å.", "No moments survive from a start with parallel spins.", "The band gap is direct, at Γ. The conduction bands are as low at the zone-boundary point k = (0, 0, 0.5), to within 0.01 eV. Here k is in the reciprocal axes of the conventional cell."]}, "run_times": {"relaxation_and_ground_state": ["The learned potential PET-MAD, first guess at the structure, which DFT may not use (70 atoms): 44 s on 4 vCPUs (AMD EPYC).", "r²SCAN+rVV10 single point, 2 runs (70 atoms, spin-polarised): 12 s (25 k-points) and 13 s (15 k-points) on 16 vCPUs (AMD EPYC).", "r²SCAN+rVV10 relaxation, 5 runs (70 atoms): from 11 s (10 k-points, 3 steps) to 33 s (15 k-points, 17 steps) on 16 vCPUs, summing to 1.8 min.", "r²SCAN+rVV10 single point with band energies, 2 runs (70 atoms, 25 k-points): 18 s (bands at 18 k-points) and 24 s (bands at 49 k-points) on 16 vCPUs (AMD EPYC).", "Together these used 50 vCPU-minutes."]}}